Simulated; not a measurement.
{"series": "Permittivity and gap: perovskite SrTiO₃ with 2 M for Ti and 1 O vacancy in 8 formula units, in the lowest arrangement found, stress-free", "what_changes": "M", "about": "These values are gathered from the members' own records, and the series may have further members that aren't given here. A pair of members is compared in the methods that have both. The methods disagree on it if two put it in opposite orders, each by more than any stated margin, and it's otherwise too close to tell if one is within that margin. Signs are counted likewise. A percentage is null where the mean size is within the margin. Agreement between methods doesn't show that they're right.", "quantities": [{"quantity": "1000 over the mean static permittivity"}, {"quantity": "the permittivity between fields of ±1 MV/cm along the most polarisable axis", "methods_and_checks": ["DFT in VASP at 0 K, in small ordered cells, from structures that the learned potential PET-MAD proposed. Each functional has its own relaxations. Of the checks against measurements that bear on such cells, r²SCAN+rVV10 passed none and missed 1, as the members' records say. A doped cell is one arrangement in one shape of cell, either of which can decide the sign of a change."], "agreement": {"margin": 4.1, "all methods": {"on_each_pair's_order": {"agree": 9, "disagree": 1, "too_close_to_tell": 5}}}}, {"quantity": "the gap, in eV", "methods_and_checks": ["DFT in VASP at 0 K, in small ordered cells, from structures that the learned potential PET-MAD proposed. Each functional has its own relaxations, but for the hybrids and any G₀W₀, which are on the r²SCAN+rVV10 structures. Of the checks against measurements that bear on such cells, HSE06 passed 1 and missed none, as the members' records say. A doped cell is one arrangement in one shape of cell, either of which can decide the sign of a change."], "agreement": {"margin": 0.02, "all methods": {"on_each_pair's_order": {"agree": 15, "disagree": 0}}, "HSE06 against r²SCAN+rVV10": {"on_each_pair's_order": {"agree": 15, "disagree": 0}, "mean_difference": 1.17, "mean_absolute_difference_as_percent_of_the_mean_size": 43.1}, "dielectric-dependent hybrid against r²SCAN+rVV10": {"on_each_pair's_order": {"agree": 15, "disagree": 0}, "mean_difference": 1.35, "mean_absolute_difference_as_percent_of_the_mean_size": 49.8}}}]}